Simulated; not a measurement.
{"formula": "BaYAgTe3", "space_group": "Cmcm", "property": "point defect", "of": {"defect": "Co on Y's site"}, "method": {"name": "DD-RSH-CAM supercell at one k-point, with the atoms held where r²SCAN+rVV10 left them after a search in PBEsol, and corrected for its size", "program": "VASP 6.6.1, with our DFT code for the band gap and the permittivities, and pydefect 0.10.1 for the correction", "known_error": "Only four levels of V to Ni in semiconductors were checked, which were 0.5 eV from measured ones on average and up to 1.2."}, "notes": ["Charges from +2 to −4 were calculated, in a supercell of 48 atoms whose images lie 10.1 Å apart. There, at one mean-value k-point, away from Γ, VASP relaxed 40 defect structures with PBEsol, and then, with r²SCAN+rVV10, the best at each charge that the defect held. A relaxation stops, often at its first step in the second functional, once it is predicted to gain under 4 meV more in the first or 8 meV in the second, and that gain is counted. One that runs out of steps may have up to 50 meV left. The size correction (after Kumagai and Oba) uses a static permittivity of 13.5 to 16.9 by axis.", "An electron that might trap itself beside it wasn't sought.", "The remaining notes are on the crystal's structure and ground state.", "r²SCAN+rVV10 puts Cu's and Ag's filled d levels too high, so such a compound's gap is typically 0.6 to 1.1 eV too narrow, and can close.", "With spin–orbit coupling a gap in r²SCAN+rVV10 is usually too narrow, so it needn't be nearer the real one than the gap without."], "caution": "Some of these results are doubtful; see the notes after them.", "structure": {"cell": {"a": 4.505, "b": 14.955, "c": 11.417}, "sites": [["Ag", "4c", 0, 0.4683, 0.25], ["Ba", "4c", 0, 0.7551, 0.25], ["Y", "4a", 0, 0, 0], ["Te", "4c", 0, 0.0797, 0.25], ["Te", "8f", 0, 0.3608, 0.0509]], "relaxed_in": "r²SCAN+rVV10", "starting_structure": "a measured one from the Crystallography Open Database"}, "values": {"stable_charges": null, "transition_levels": null}, "ground_state": {"method": "r²SCAN+rVV10", "program": "our DFT code", "energy_above_hull_meV_per_atom": 0, "magnetic_order": "none"}, "notes_on_the_results": {"notes": ["VASP then ran DD-RSH-CAM on five of the defect's structures and on the perfect cell, with the atoms held. Those are the states that were stable in r²SCAN or might become so, with any other spin that lay lowest in PBEsol but that neither of the two could hold, and the hybrid hasn't tested any other charge. The valence-band top is the perfect cell's highest level, moved by r²SCAN's step from its k-point to the true top, and the gap of 1.5 eV is DD-RSH-CAM's by our DFT code. These values leave out spin–orbit coupling, which narrows the ground state's gap by 0.23 eV. DD-RSH-CAM's share of exact exchange falls from 100% at short range to 13% at long range, which is the inverse of the crystal's electronic permittivity, and is half way between at 0.4 Å.", "Its levels in DD-RSH-CAM aren't settled, since at a charge of 0 a carrier has a wide orbital, which in so small a cell gains up to 0.2 eV too much by exchange with itself.", "Counting from the valence-band top, the study from r²SCAN+rVV10's energies, in HSE06's gap of 1.4 eV, has (0/−1) not settled; (−1/−2) at 1.00 eV. That puts (−1/−2) 0.37 eV below HSE06's conduction-band bottom.", "These further numbers aren't settled. By DD-RSH-CAM's own states, at +1, 0, −1 and −2, (0/−1) lies 0.07 eV above the valence-band top. The energy of so spread a hole depends on the cell. At its one k-point, the perfect crystal's highest filled level lies 0.30 eV below the valence-band top, and the hole gains up to 0.20 eV by exchange with itself."]}, "run_times": {"this_property": ["Our DFT code, r²SCAN DFPT permittivity and Born charges with their ground state (12 atoms, 81 k-points, further k-points of its own for the field's response): 52 s on 16 vCPUs (AMD EPYC).", "Our DFT code, RPA@r²SCAN dielectric matrix at one q-point with its ground state (12 atoms, 3 k-points, 1,604 empty bands, 150 eV screening cutoff): 64 s on 16 vCPUs (AMD EPYC).", "Our DFT code, DD-RSH-CAM single point (12 atoms, 48 k-points): 85 s on 32 vCPUs (AMD EPYC).", "Our DFT code, r²SCAN single point, 2 runs (12 atoms): 11 s (24 k-points) and 41 s (120 k-points) on 4 vCPUs.", "Our DFT code, r²SCAN single point with band energies (12 atoms, 24 k-points, bands at 49 k-points): 8 s on 16 vCPUs (AMD EPYC).", "Our DFT code, r²SCAN single point with band energies, 2 runs (12 atoms): 25 s (24 k-points, bands at 8 k-points) and 41 s (81 k-points, bands at 4 k-points) on 4 vCPUs (Intel Xeon).", "Our DFT code, HSE06 single point (12 atoms, 48 k-points): 76 s on 32 vCPUs (AMD EPYC).", "Our DFT code, r²SCAN DFPT Γ-point phonons, permittivity and Born charges with their ground state (12 atoms, 81 k-points, further k-points of its own for the field's response): 1.9 min on 16 vCPUs (AMD EPYC).", "pydefect, finite-size charge corrections, 47 runs: 2 to 3 s each on 4 vCPUs, summing to 1.8 min.", "Its runs, timed or not, include those on the perfect crystal, and the semilocal search for the defect's structures."]}}